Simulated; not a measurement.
{"defect": "N in place of O", "place": "4.4 Å from the electrode's outer plane at interface 1, in the monoclinic HfO₂", "stack": "monoclinic HfO₂(010) between Mo(110) electrodes", "series": ["N in place of O, in a stack of monoclinic HfO₂(010) between Mo(110) electrodes, by its depth"], "model": "The clean cell has 243 atoms and an area of 107 Å², with sides of 10.6 and 10.2 Å. It repeats the electrode and the oxide with no vacuum, so it's a shorted capacitor with two interfaces, whose outer planes of metal are 21.0 Å apart. The electrode is 5 atomic planes of bcc Mo(110). It's strained by +2.5% and −1.0% in the plane, to fit the oxide, which has r²SCAN's lattice. The oxide has its exact formula, with no further oxygen for the electrode. From interface 1 to 2, its planes of 8 cations have 8, 16, 16, 16, 16, 16, 16 and 8 O atoms before, between and after them. The learned potential PET-MAD annealed its faces from 2200 K, with springs that kept the electrode whole and the layers from mixing. r²SCAN took the lowest of 3 such stacks, tried 14 local disturbances on it (none of the last round lowered it by over 0.06 eV), and relaxed its atoms and period. It is one model, and a real interface has many structures.", "method": "Plane-wave PAW DFT, with waves that fade out about a cutoff of 510 eV and end at 561, a shifted 2×2×1 k-mesh and 0.2 eV of Gaussian smearing, extrapolated to none. The meta-GGA r²SCAN and the screened hybrid HSE06 each relaxed all the atoms, and the meta-GGA LAK is a single point on r²SCAN's structures. Each functional's last run had a search for lower electronic states, and a free spin unless a note says otherwise. A hybrid gives the oxide the widest gap of these, and is the least suited to the metal. The learned potential PET-MAD relaxed 14 starts at this site. r²SCAN relaxed 3 of the resulting forms, and then the lowest with its ions moved as for a higher and a lower charge. HSE06 began from r²SCAN's lowest, from any near rival of another charge, and with those moves if a level lay near the Fermi level. Before r²SCAN's lowest form was chosen, another learned potential relaxed 64 distortions of the best so far, which gave no new form to try. The lattice is the clean stack's. Every formation energy includes r²SCAN's step to a 4×4×1 mesh, which is +0.01 eV. The oxide's band edges are its bulk's in the same functional, lined up by the potential at its inner atoms. The cell is neutral, so any charge on the defect comes from the electrodes, whose Fermi level sets it. Every value is for this cell's 9.4 × 10¹³ defects per cm², with no correction to a lone defect. Inside the oxide that density favours smaller charges, lowers a positive defect's levels and raises a negative one's. No value has vibrations or temperature.", "known_errors": "Against 10 measured barriers for electrons, in stacks with stoichiometric interfaces, HSE06 was 1.34 eV off on average (42% of their size), mostly too low. That failed our check, as it did no better between like cases than predicting no change. Against 8 measured barriers for electrons, in stacks with oxidised interfaces, HSE06 was 0.80 eV off on average (25% of their size), mostly too low. That failed our check, as it did no better between like cases than predicting no change. A defect's shift of the barrier had the measured sign in 9 of 9 cases in HSE06, as a median over sites, though 7 of those medians were under 0.1 eV. No formation energy or size of a shift was checked. Where this model's barriers differ from a real gate's, a defect inside the oxide can take another charge there, and its energy differs by about its charge times that. In r²SCAN, doubling the cell's area (at one k-point) lowered the formation energies of charged defects inside the oxide by 0.07 to 0.21 eV in HfO₂ (four cases, averaging 3.5% of their mean size) and by 0.4 to 0.5 eV in SiO₂ (three, 23%). It moved two in amorphous Al₂O₃ by −0.1 and +0.7 eV, the second of which had rebuilt the small cell's glass, and two at an interface by up to 0.06 eV. A harder search, from other random starts, agreed within 0.02 eV in 22 of 23 sampled cases, and lowered one O vacancy in a glass by 1.4 eV (23%). Both used only PET-MAD. Further starts from another learned potential lowered 5 of 50 cases by over 0.1 eV, by a median of 0.4 eV (19%) and up to 4.8, and the method says whether this case had those. No search annealed, so a lower form can still be missed, above all in a glass.", "conventions": "A formation energy exchanges atoms with N₂ molecules and O₂ molecules. Edges and peaks count from the Fermi level, and the near atoms' places from the defect, with z rising through the oxide from interface 1 to 2. The barrier runs from the Fermi level to the oxide's conduction edge, and HSE06's is for its own relaxed stack. The bands' shift fades towards a far electrode because the two are shorted. The barrier's shift follows that of the bands back to the nearer interface, and a positive one raises the electrode's effective work function. A peak is one in the density of Kohn–Sham states on the oxide's atoms near the defect, between −5 and +2.8 eV, and isn't a charge transition level. An orbital of both spins that lay wholly on those atoms would count as two states.", "the_site_in_the_clean_stack_in_r²SCAN": [{"atom": "O105", "bonds_angstrom": ["Hf 2.04", "Hf 2.06", "Hf 2.16"], "bader_charge": -1.33}], "formation_energy_eV": {"HSE06": 3.4, "LAK": 3.49, "r²SCAN": 3.36}, "electron_barrier_of_the_clean_interface_eV": {"HSE06": 1.46, "LAK": 1.26, "r²SCAN": 1.12}, "shift_of_that_barrier_eV": {"HSE06": 0.26, "LAK": 0.28, "r²SCAN": 0.27}, "agreement_of_the_functionals": {"formation_energy": "the same sign in all, with a spread of 0.13 eV, or 4% of its mean size", "shift_of_the_barrier": "the same sign in all, with a spread of 0.02 eV, or 7% of its mean size"}, "relaxed_structure": {"HSE06": {"bonds_angstrom": {"N244": {"Hf89": 1.97, "Hf113": 2.02, "Hf108": 2.1}}, "largest_move_of_a_host_atom_angstrom": {"within 5 Å": 0.09, "beyond": 0.05}, "near_atoms_angstrom": {"N244": [0.0, 0.0, 0.0], "Hf89": [0.96, -0.98, -1.42], "Hf113": [-0.12, 1.7, 1.09], "Hf108": [-1.73, -1.03, 0.62], "O99": [-0.44, -2.45, -0.58], "O116": [-1.89, 0.71, 1.73], "O92": [-2.67, -0.05, -0.94], "O101": [1.12, 2.62, -0.38], "O129": [0.79, 0.75, 2.67], "O93": [2.73, 0.03, -0.98], "O125": [-0.42, -1.92, 2.21], "O81": [0.98, 0.62, -2.79], "O97": [-1.56, 2.67, -0.39], "O103": [2.2, -2.42, -0.43], "Hf115": [0.82, -3.28, 1.08], "Hf85": [2.44, 1.83, -1.89], "O121": [2.22, -1.89, 2.12]}}, "r²SCAN": {"bonds_angstrom": {"N244": {"Hf89": 1.97, "Hf113": 2.02, "Hf108": 2.11}}, "largest_move_of_a_host_atom_angstrom": {"within 5 Å": 0.1, "beyond": 0.03}}}, "electrons": {"HSE06": {"oxide_edges_nearest_the_defect_in_the_clean_stack_eV": {"valence": -4.21, "conduction": 1.47}, "those_edges_as_the_layer_of_defects_shifts_them_eV": {"valence": -4.08, "conduction": 1.6}, "peaks_that_it_adds_in_that_gap": [{"eV": -3.43, "state": "filled", "states_on_the_near_atoms": 2.6, "mostly_on": ["N244"]}], "bader_electrons_gained_by_the_electrode": -0.27, "bader_charges": {"N244": -1.68, "Hf89": 2.4, "Hf113": 2.69, "Hf108": 2.72}, "their_changes_from_the_clean_stack": {"Hf89": -0.05, "Hf113": -0.07, "Hf108": -0.06}, "spin_on_the_near_atoms_muB": 0.0, "shift_of_the_oxide's_bands_eV_by_distance_from_that_interface": {"5 Å": 0.13, "8 Å": 0.16, "11 Å": 0.12, "14 Å": 0.08, "17 Å": 0.04}}, "LAK": {"oxide_edges_nearest_the_defect_in_the_clean_stack_eV": {"valence": -3.54, "conduction": 1.27}, "those_edges_as_the_layer_of_defects_shifts_them_eV": {"valence": -3.4, "conduction": 1.4}, "peaks_that_it_adds_in_that_gap": [{"eV": -2.83, "state": "filled", "states_on_the_near_atoms": 2.8, "mostly_on": ["N244"]}], "bader_electrons_gained_by_the_electrode": -0.26, "bader_charges": {"N244": -1.7, "Hf89": 2.41, "Hf113": 2.71, "Hf108": 2.73}, "their_changes_from_the_clean_stack": {"Hf89": -0.03, "Hf113": -0.07, "Hf108": -0.05}, "spin_on_the_near_atoms_muB": 0.0, "shift_of_the_oxide's_bands_eV_by_distance_from_that_interface": {"5 Å": 0.14, "8 Å": 0.17, "11 Å": 0.13, "14 Å": 0.08, "17 Å": 0.04}}, "r²SCAN": {"oxide_edges_nearest_the_defect_in_the_clean_stack_eV": {"valence": -3.46, "conduction": 1.12}, "those_edges_as_the_layer_of_defects_shifts_them_eV": {"valence": -3.33, "conduction": 1.25}, "peaks_that_it_adds_in_that_gap": [{"eV": -2.75, "state": "filled", "states_on_the_near_atoms": 3.2, "mostly_on": ["N244"]}], "bader_electrons_gained_by_the_electrode": -0.25, "bader_charges": {"N244": -1.65, "Hf89": 2.35, "Hf113": 2.65, "Hf108": 2.68}, "their_changes_from_the_clean_stack": {"Hf89": -0.04, "Hf113": -0.07, "Hf108": -0.05}, "spin_on_the_near_atoms_muB": 0.0, "shift_of_the_oxide's_bands_eV_by_distance_from_that_interface": {"5 Å": 0.13, "8 Å": 0.16, "11 Å": 0.12, "14 Å": 0.08, "17 Å": 0.04}}}, "run_times": ["search of the defect's forms with the learned potential PET-MAD (243 atoms): 225 s on 16 vCPUs (AMD EPYC).", "relaxation with r²SCAN (243 atoms): 127 s on 16 vCPUs (AMD EPYC).", "single point with r²SCAN, 4 runs (243 atoms): 264 to 2,311 s each on 32 vCPUs (AMD EPYC, AMD EPYC 9755).", "relaxation with r²SCAN, 5 runs (243 atoms): 475 to 1,644 s each on 32 vCPUs (AMD EPYC, AMD EPYC 9755, Intel Xeon).", "relaxations with a learned potential, and not DFT (243 atoms): 10 s on one shared H100.", "single point with HSE06, 2 runs (243 atoms): 216 to 222 s each on one H200.", "relaxation with HSE06 (243 atoms): 44 s on one H100.", "relaxation with HSE06 (243 atoms): 1,544 s on 60 vCPUs (AMD EPYC).", "run in the DFT code that needed a larger machine (243 atoms): 3,204 s on 60 vCPUs (AMD EPYC).", "single point with HSE06 (243 atoms): 270 s on one H100.", "single point with LAK, 2 runs (243 atoms): 887 to 2,654 s each on 32 vCPUs (AMD EPYC, AMD EPYC 9755)."]}